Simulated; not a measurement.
{"formula": "Zr3Pd2ZnAl3", "space_group": "P-62m", "property": "relaxed structure and formation energy", "method": {"name": "r²SCAN", "program": "dft", "known_error": "On alloys and other crystals with few anions or none in our tests, it missed measured formation enthalpies by 0.05 eV per atom and volumes by 1.5% on average. Its competing phases and elements may have used any of our builds. Put on one zero, their energies agreed within 0.13 meV per atom in nine of ten, but about one magnetic run in fifty ended in another state."}, "notes": ["A learned potential took the relaxation's first steps, and DFT finished it. No distortion of lower symmetry was looked for, except any that an order of spins or orbitals brings, so the crystal may be unstable against one.", "The hull is built from a list of measured and predicted phases of these elements, in the same method. Most of those were relaxed by a learned potential and then loosely by DFT, which in a few left the potential's cell as it was.", "In our tests the cohesive energies of 22 transition metals missed by 0.4 eV per atom on average, and a compound carries its elements' errors in proportion.", "The states at the Fermi level are averaged over about 0.1 eV.", "Our list of phases has no other structure of this formula, so none was compared."], "structure": {"cell": {"a": 7.348, "c": 3.388}, "sites": [["Zr", "3f", 0.3851, 0, 0], ["Pd", "2d", "1/3", "2/3", 0.5], ["Zn", "1a", 0, 0, 0], ["Al", "3g", 0.7283, 0, 0.5]], "relaxed_in": "r²SCAN", "before_relaxation": {"source": "a calculated one from the Alexandria database", "space_group": "P-62m", "cell": {"a": 7.39, "c": 3.408}, "sites": [["Zr", "3f", 0.3832, 0, 0], ["Pd", "2d", "1/3", "2/3", 0.5], ["Zn", "1a", 0, 0, 0], ["Al", "3g", 0.7258, 0, 0.5]]}}, "values": {"formation_energy_eV_per_atom": -0.62, "energy_above_hull_meV_per_atom": 95, "cohesive_energy_eV_per_atom": 4.79, "band_gap_eV": 0.0, "states_at_fermi_level_per_eV_per_atom": 0.58, "unenhanced_sommerfeld_coefficient_mJ_per_K2_per_mol_of_atoms": 1.37, "density_g_per_cm3": 6.63, "volume_Å3_per_atom": 17.6, "magnetic_order": "none", "dimensions_of_bonding": 3, "is_polar": false, "nearest_neighbours_Å": {"Zn–Al": 2.62, "Pd–Al": 2.7, "Zr–Zn": 2.83}, "neighbours": {"Zr": "1 Zn at 2.83 Å, 4 Pd at 2.84 Å, 6 Al at 3.04 Å and 2 Zr at 3.39 Å", "Pd": "3 Al at 2.70 Å, 6 Zr at 2.84 Å and 2 Pd at 3.39 Å", "Zn": "6 Al at 2.62 Å and 3 Zr at 2.83 Å", "Al": "2 Zn at 2.62 Å, 2 Pd at 2.70 Å and 6 Zr at 3.04 Å"}, "shortest_distances_of_other_pairs_Å": {"Zn–Zn": 3.39, "Al–Al": 3.39}, "lowest_mixture_of_other_formulas": [{"formula": "ZrPdAl", "space_group": "P-62c", "share_of_atoms": 0.5, "formation_energy_eV_per_atom": -0.801, "structure_is_by_analogy": true}, {"formula": "Zr2PdAl3", "space_group": "P6_3/mmc", "share_of_atoms": 0.333, "formation_energy_eV_per_atom": -0.757, "structure_is_by_analogy": true}, {"formula": "ZrZn2", "space_group": "Fd-3m", "share_of_atoms": 0.167, "formation_energy_eV_per_atom": -0.374, "structure_is_from": "the Materials Project"}], "energy_above_that_mixture_meV_per_atom": 95}, "notes_on_the_results": {"notes": ["The formation energy is relative to ω-Zr (lower in r²SCAN than its usual form), fcc Pd (ferromagnetic in r²SCAN, unlike the real metal; the moments lower that metal by about 10 meV per Pd atom), hcp Zn and fcc Al.", "No lower state came from starting with parallel or opposed spins."]}, "run_times": {"relaxation_and_ground_state": ["The learned potential PET-MAD, first guess at the structure, which DFT may not use (9 atoms): 14 s on 4 vCPUs (AMD EPYC).", "r²SCAN single point, 11 runs: from 8 s (9 atoms, 275 k-points, light settings) to 35 s (18 atoms, 150 k-points, spin-polarised, light settings) on 4 vCPUs (AMD EPYC), summing to 2.9 min.", "r²SCAN single point, 3 runs (18 atoms, spin-polarised, light settings): from 24 s to 28 s (both of those: 198 k-points) on 16 vCPUs (AMD EPYC), summing to 77 s.", "r²SCAN relaxation (9 atoms, 275 k-points, 6 steps): 22 s on 4 vCPUs (AMD EPYC).", "r²SCAN single point with band energies (9 atoms, 324 k-points, bands at 140 k-points): 12 s on 16 vCPUs (AMD EPYC).", "Together these used 38 vCPU-minutes."]}}